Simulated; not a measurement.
{"formula": "NaZn(CO3)2", "space_group": "R-3", "property": "relaxed structure and formation energy", "method": {"name": "r²SCAN", "program": "dft", "known_error": "On oxides and halides in our tests, it missed measured formation enthalpies by 0.07 eV per atom and volumes by 1% on average. Its competing phases and elements may have used any of our builds. Put on one zero, their energies agreed within 0.13 meV per atom in nine of ten, but about one magnetic run in fifty ended in another state."}, "notes": ["A learned potential took the relaxation's first steps, and DFT finished it. No distortion of lower symmetry was looked for, except any that an order of spins or orbitals brings, so the crystal may be unstable against one.", "The hull is built from a list of measured and predicted phases of these elements, in the same method. Most of those were relaxed by a learned potential and then loosely by DFT, which in a few left the potential's cell as it was.", "The states at the Fermi level are averaged over about 0.1 eV.", "The formation energy is relative to bcc Na, hcp Zn, graphite and O₂ molecules.", "Our list of phases has no other structure of this formula, so none was compared.", "r²SCAN can give a metal moments that are too large, or that the real one lacks, and can choose the wrong order."], "caution": "Some of these results are doubtful; see the notes after them.", "values": {"formation_energy_eV_per_atom": -1.506, "energy_above_hull_meV_per_atom": 57, "cohesive_energy_eV_per_atom": 4.99, "band_gap_eV": 0.0, "states_at_fermi_level_per_eV_per_atom": 0.22, "unenhanced_sommerfeld_coefficient_mJ_per_K2_per_mol_of_atoms": 0.52, "density_g_per_cm3": 3.26, "volume_Å3_per_atom": 10.63, "magnetic_order": "ferromagnetic", "kind_of_order_is_decided_in_this_method": false, "net_moment_μB_per_formula_unit": 1.0, "dimensions_of_bonding": 3, "is_polar": false, "nearest_neighbours_Å": {"C–O": 1.28, "Zn–O": 2.08, "Na–O": 2.37}, "neighbours": {"Na": "6 O at 2.37 Å [NaO₆ octahedron, angles 84 to 96°]", "Zn": "6 O at 2.08 Å [ZnO₆ octahedron]", "C": "3 O at 1.28 Å", "O": "1 C at 1.28 Å, 1 Zn at 2.08 Å (C–O–Zn 125°) and 1 Na at 2.37 Å"}, "shortest_distances_of_other_pairs_Å": {"Na–Zn": 3.86}, "lowest_mixture_of_other_formulas": [{"formula": "ZnCO3", "space_group": "R-3c", "share_of_atoms": 0.5, "formation_energy_eV_per_atom": -1.574, "structure_is_from": "the Materials Project"}, {"formula": "Na2C2O5", "space_group": "P-1", "share_of_atoms": 0.45, "formation_energy_eV_per_atom": -1.72, "structure_is_from": "our own calculations"}, {"formula": "O2", "space_group": "C2/m", "share_of_atoms": 0.05, "formation_energy_eV_per_atom": -0.028, "structure_is_from": "the Materials Project"}], "energy_above_that_mixture_meV_per_atom": 57}, "structure": {"cell": {"a": 4.754, "c": 16.287}, "sites": [["Na", "3a", 0, 0, 0], ["Zn", "3b", 0, 0, 0.5], ["C", "6c", 0, 0, 0.24], ["O", "18f", 0.0226, 0.2792, 0.241]], "relaxed_in": "r²SCAN", "before_relaxation": {"source": "a calculated one from the Alexandria database", "space_group": "R-3", "cell": {"a": 4.834, "c": 16.74}, "sites": [["Na", "3a", 0, 0, 0], ["Zn", "3b", 0, 0, 0.5], ["C", "6c", 0, 0, 0.2396], ["O", "18f", 0.0237, 0.2779, 0.2407]]}}, "notes_on_the_results": {"notes": ["Through its 6 O, Na shares corners with 6 Zn and 6 C. Through its 6 O, Zn shares corners with 6 Na and 6 C. Through its 3 O, C shares corners with 3 Na and 3 Zn.", "The magnetic order is undecided, since a rougher run with opposed spins, which are slight within the atomic spheres, ended near or below parallel spins and wasn't followed up.", "Its electrons could fill whole bands, but these overlap the next by at least 1.04 eV. The crystal's carriers and moments are those of holes in its anions' p bands. A functional without exact exchange spreads such holes too far, and so can a hybrid on the same symmetric structure. A real crystal would probably trap them, on single anions or in bonds between two, and not be a magnetic metal."]}, "run_times": {"relaxation_and_ground_state": ["The learned potential PET-MAD, first guess at the structure, which DFT may not use (10 atoms): 11 s on 4 vCPUs (Intel Xeon).", "r²SCAN single point, 5 runs (10 atoms): from 9 s (98 k-points, spin-polarised) to 12 s (196 k-points, spin-polarised, light settings) on 4 vCPUs (Intel Xeon), summing to 49 s.", "r²SCAN single point, 5 runs: from 6 s (10 atoms, 972 k-points) to 15 s (10 atoms, 972 k-points, spin-polarised) on 16 vCPUs (Intel Xeon), summing to 47 s.", "r²SCAN relaxation, 2 runs (10 atoms, 432 k-points): 8 s (6 steps) and 11 s (spin-polarised, 5 steps) on 16 vCPUs (Intel Xeon).", "r²SCAN single point with band energies, 2 runs (10 atoms, 972 k-points, spin-polarised): 12 s (bands at 10 k-points) and 29 s (bands at 332 k-points) on 16 vCPUs (Intel Xeon).", "Together these used 33 vCPU-minutes."]}}